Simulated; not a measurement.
{"material": "amorphous Si₅₆Ca₄₄ oxide", "family": "silicate glasses and oxynitrides", "design": {"base": "Si", "second": "Ca", "second_percent": 44, "third": null, "third_percent": 0, "fourth": null, "fourth_percent": 0, "nitrogen": 0}, "nominal_atomic_percent": {"Ca": 17.19, "O": 60.94, "Si": 21.88}, "method": "One cell of this glass, which learned potentials quenched from the melt and DFT then relaxed. One cell's values scatter about the glass's. Springs kept the hot anions from pairing. So fast a quench leaves more disorder than a real glass has, and the composition may really crystallise or unmix. VASP then calculated the cells in r²SCAN+rVV10 at one k-point, without spin. A cell counts as relaxed if no force is over 0.15 eV/Å. A learned potential proposes how the ions follow a strain or a field, and directions in which it slides are pinned. That can leave one cell's modulus a fifth too high. The moduli are Voigt's averages, an upper bound. Neighbours are counted within 1.32 times the cation's usual distance to its three nearest anions, and their means are over the cations. The mean bond length averages each kind of bond's median. The formation energy is from the elements' crystals and molecules, whose runs had their own cutoff and k-meshes, with no correction. The electrons' responses are plain r²SCAN's. The spectrum is of independent electrons on a finer mesh, with the empty bands raised by HSE06's shift. Tauc's line is fitted where α is 30,000 to 200,000 per cm, and no gap is given where it ends well below the cells' lowest transitions. The index is at 633 nm, from ε∞ in a finite field, with that spectrum's dispersion.", "check_against_measurements": {"summary": "Against measurements on dense films and bulk glasses of oxides and oxynitrides, this method's mean error, and its root-mean-square error in a change, were: density 1% low and 5% (45 cases); Young's modulus 18% low and 21% (29 cases); index 1% high and 3% (34 cases); dielectric constant κ 3% low and 37% (76 cases); Tauc gap 13% low and 23% (31 cases, and 1 with no value). Over amorphous materials of all sorts, they were 1% high and 2% for 50 bond lengths, and 1% high and 13% for 53 coordination numbers. No formation energy or thermal conductivity was compared.", "properties": {"density": {"bar": "met", "least_change_taken_as_resolved": "12%"}, "Young's modulus": {"bar": "missed, with an error in a change of 21% (23% among films), against a bar of 11% and 64% for predicting no change", "least_change_taken_as_resolved": "26%"}, "refractive index": {"bar": "missed, with an error in a change of 4.1% among films, against a bar of 3.5% and 19% for predicting no change", "least_change_taken_as_resolved": "7%"}, "dielectric constant κ": {"bar": "missed, with an error in a change of 37% (45% among films), against a bar of 15% and 90% for predicting no change", "least_change_taken_as_resolved": "57%"}, "Tauc gap": {"bar": "missed, with an error in a change of 23%, against a bar of 9% and 39% for predicting no change", "least_change_taken_as_resolved": "26%"}, "mean bond length": {"bar": "missed, with an error in a change of 2.7% among films, against a bar of 2% and 22% for predicting no change", "least_change_taken_as_resolved": "4%"}, "mean coordination number": {"bar": "missed, with an error in a change of 13% (15% among films), against a bar of 10% and 69% for predicting no change", "least_change_taken_as_resolved": "17%"}}}, "atoms_in_the_cell": {"Ca": 17, "O": 61, "Si": 22}, "density_g_per_cm3": 2.659, "youngs_modulus_gpa": 52.92, "mean_coordination": 4.923, "mean_bond_length_angstrom": 2.047, "formation_energy_ev_per_atom": -3.167, "bulk_modulus_gpa": 46.844, "shear_modulus_gpa": 20.172, "failures": [], "structure_from_the_learned_potential": {"cubic_cell_side_angstrom": 11.32, "positions_angstrom": {"Ca": [[4.623, 9.742, 7.001], [9.58, 9.629, 7.448], [10.033, 5.648, 6.41], [7.783, 8.097, 3.625], [0.289, 9.444, 10.835], [3.036, 7.281, 9.201], [7.411, 5.011, 2.217], [2.018, 1.876, 0.041], [10.768, 10.197, 2.498], [6.956, 10.249, 9.476], [1.8, 4.909, 4.016], [2.9, 1.043, 4.187], [6.624, 2.839, 7.513], [9.033, 0.982, 4.016], [10.608, 6.729, 2.029], [8.712, 4.303, 10.416], [5.951, 7.4, 0.462]], "O": [[3.017, 2.319, 2.079], [9.549, 0.684, 1.906], [4.589, 4.732, 6.764], [7.964, 4.486, 6.596], [4.174, 3.726, 0.196], [5.109, 4.026, 9.141], [10.658, 8.101, 6.236], [0.372, 4.145, 7.586], [7.687, 2.431, 9.364], [1.139, 3.474, 10.048], [4.942, 0.001, 2.742], [6.398, 0.677, 7.304], [5.957, 10.569, 5.156], [2.805, 10.05, 2.571], [1.589, 2.841, 4.707], [3.614, 11.182, 0.269], [5.591, 3.159, 2.319], [0.128, 0.681, 4.083], [6.607, 4.92, 11.269], [9.404, 4.354, 1.404], [10.586, 2.453, 5.904], [3.863, 6.167, 4.744], [2.387, 9.286, 10.036], [9.593, 1.856, 10.852], [10.61, 8.374, 9.082], [10.435, 3.103, 3.537], [6.256, 6.382, 5.706], [5.006, 9.172, 1.159], [9.73, 9.172, 0.748], [0.918, 8.447, 1.621], [10.076, 8.352, 3.655], [8.594, 11.107, 5.856], [0.185, 6.299, 4.603], [6.805, 1.412, 3.858], [8.415, 5.943, 4.369], [2.788, 0.546, 9.3], [0.317, 0.191, 0.308], [4.156, 7.419, 7.112], [3.522, 2.526, 7.746], [3.105, 7.405, 2.69], [1.273, 8.704, 4.226], [9.874, 6.793, 11.013], [3.138, 0.106, 6.612], [0.066, 2.515, 1.206], [8.941, 11.247, 9.081], [4.737, 10.033, 9.278], [6.694, 4.011, 4.372], [0.701, 6.155, 9.443], [3.671, 4.903, 2.538], [8.146, 7.189, 1.533], [7.611, 8.359, 10.533], [4.449, 6.21, 10.522], [10.026, 2.285, 8.39], [2.674, 5.003, 8.478], [0.559, 4.897, 2.167], [7.096, 9.497, 7.296], [4.527, 2.437, 4.742], [7.53, 10.3, 3.109], [1.105, 1.524, 7.573], [9.56, 5.79, 8.654], [5.724, 6.618, 2.734]], "Si": [[2.668, 1.111, 7.743], [5.128, 4.755, 10.641], [7.356, 5.201, 5.316], [10.459, 6.833, 9.449], [4.701, 6.261, 6.158], [4.143, 10.375, 1.631], [3.896, 4.044, 8.047], [1.136, 4.619, 8.999], [10.468, 1.221, 0.741], [7.115, 10.877, 6.419], [3.42, 10.512, 10.051], [4.226, 6.333, 3.141], [10.767, 3.764, 2.042], [6.309, 11.136, 3.636], [5.8, 2.724, 3.902], [11.216, 2.562, 7.389], [8.996, 1.492, 9.376], [8.778, 8.006, 0.249], [4.058, 3.469, 1.803], [0.143, 2.224, 4.514], [2.025, 8.607, 2.761], [11.199, 7.886, 4.752]]}}, "structure_relaxed_by_dft": {"cubic_cell_side_angstrom": 11.242, "positions_angstrom": {"Ca": [[4.626, 9.761, 6.868], [9.71, 9.637, 7.398], [9.961, 5.61, 6.386], [7.624, 7.946, 3.746], [0.255, 9.408, 10.874], [3.047, 7.299, 9.113], [7.341, 4.951, 2.184], [1.98, 1.832, 0.051], [10.194, 10.179, 2.574], [6.954, 10.006, 9.294], [1.747, 4.915, 3.946], [2.89, 0.968, 4.186], [6.402, 2.627, 7.367], [9.048, 1.501, 4.182], [10.467, 6.742, 2.14], [8.581, 4.277, 10.283], [5.87, 7.29, 0.465]], "O": [[2.926, 2.293, 2.141], [9.414, 0.981, 2.057], [4.572, 4.696, 6.68], [7.871, 4.316, 6.583], [4.09, 3.639, 0.2], [5.037, 3.964, 9.069], [10.71, 7.969, 6.341], [0.348, 4.154, 7.553], [7.527, 2.367, 9.204], [1.208, 3.429, 9.939], [5.036, 11.156, 2.614], [6.29, 0.41, 7.145], [6.121, 10.278, 4.946], [2.805, 10.029, 2.613], [1.767, 2.892, 4.868], [3.57, 11.128, 0.25], [5.509, 3.073, 2.312], [0.274, 0.785, 4.066], [6.517, 4.845, 11.207], [9.352, 4.375, 1.449], [10.543, 2.507, 5.851], [3.794, 6.175, 4.713], [2.317, 9.244, 9.978], [9.37, 1.892, 10.821], [10.511, 8.364, 9.094], [10.672, 3.29, 3.542], [6.243, 6.27, 5.58], [4.803, 9.008, 1.032], [9.54, 9.161, 0.719], [0.762, 8.521, 1.742], [9.925, 8.326, 3.819], [8.633, 11.157, 5.707], [0.15, 6.266, 4.535], [6.867, 1.288, 3.704], [8.425, 5.807, 4.372], [2.78, 0.547, 9.209], [0.169, 0.239, 0.351], [4.225, 7.411, 7.054], [3.477, 2.513, 7.636], [2.978, 7.378, 2.666], [1.279, 8.678, 4.32], [9.801, 6.748, 10.994], [3.071, 0.095, 6.525], [0.067, 2.603, 1.114], [8.874, 11.156, 9.015], [4.695, 9.917, 9.168], [6.776, 3.838, 4.286], [0.689, 6.138, 9.416], [3.638, 4.88, 2.517], [8.061, 7.124, 1.582], [7.502, 8.178, 10.442], [4.362, 6.131, 10.456], [9.924, 2.296, 8.369], [2.646, 5.032, 8.361], [0.642, 5.028, 2.0], [7.347, 9.299, 7.105], [4.659, 2.223, 4.814], [7.607, 10.053, 2.849], [1.044, 1.491, 7.535], [9.472, 5.77, 8.621], [5.652, 6.608, 2.734]], "Si": [[2.618, 1.109, 7.664], [5.037, 4.675, 10.567], [7.336, 5.051, 5.281], [10.374, 6.812, 9.428], [4.693, 6.228, 6.089], [4.094, 10.276, 1.583], [3.846, 4.034, 7.956], [1.143, 4.625, 8.949], [10.309, 1.33, 0.789], [7.202, 10.674, 6.246], [3.394, 10.432, 9.963], [4.136, 6.337, 3.106], [10.793, 3.869, 1.974], [6.443, 10.934, 3.435], [5.826, 2.569, 3.846], [11.115, 2.577, 7.374], [8.861, 1.48, 9.316], [8.664, 7.919, 0.271], [3.982, 3.424, 1.814], [0.336, 2.304, 4.537], [1.938, 8.632, 2.813], [11.139, 7.848, 4.809]]}}, "run_times": ["melt and quench on the learned potential PET-MAD-S 1.6 (with VASP's single points, to correct its pressure), 6 runs (100 to 102 atoms): 4,630 to 7,564 s each on 4 vCPUs (AMD EPYC).", "r²SCAN+rVV10 relaxation in VASP, 6 runs (100 to 102 atoms): 299 to 1,142 s each on 16 vCPUs (AMD EPYC, Intel Xeon).", "r²SCAN response to a field in VASP, 4 runs (100 to 102 atoms): 1,218 to 2,420 s each on 16 vCPUs (AMD EPYC, Intel Xeon).", "r²SCAN response to a field in VASP (again, by damped steps, as the Born charges had missed their sum rule) (100 atoms): 3,008 s on 16 vCPUs (AMD EPYC).", "r²SCAN+rVV10 force constants in VASP, 4 runs (100 to 102 atoms): 552 to 771 s each on 16 vCPUs (AMD EPYC).", "r²SCAN+rVV10 elastic constants in VASP, 6 runs (100 to 102 atoms): 753 to 1,132 s each on 16 vCPUs (AMD EPYC, Intel Xeon).", "HSE06 levels in VASP, 4 runs (100 to 102 atoms): 181 to 348 s each on 16 vCPUs (AMD EPYC, Intel Xeon).", "r²SCAN optical spectrum in VASP, 4 runs (100 to 102 atoms): 513 to 734 s each on 16 vCPUs (AMD EPYC)."]}